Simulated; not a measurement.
{"formula": "HfTi4Ru", "space_group": "C2/m", "property": "plasma frequency and Fermi velocity", "method": {"name": "r²SCAN", "program": "The DFT code and BoltzTraP2 26.3.1", "known_error": "In our tests on 28 metals, its plasma frequencies missed the measured ones by 13% in the median and were mostly too high, most of all in the magnets Fe and FeSn, at 1.7 and 2.6 times the measured."}, "notes": ["BoltzTraP2 interpolated the bands from 12564 irreducible k-points. The sums over the Fermi surface are at 300 K, without spin–orbit coupling. The plasma frequency is Drude's, unscreened. All electrons are taken to have one mean free path λ, which isn't calculated. Correlations that make electrons heavier are left out."], "structure": {"cell": {"a": 9.741, "b": 4.518, "c": 5.548, "beta": 123.1}, "sites": [["Hf", "2a", 0, 0, 0], ["Ti", "4i", 0.2937, 0, 0.6478], ["Ti", "4i", 0.3475, 0, 0.1891], ["Ru", "2c", 0, 0, 0.5]], "relaxed_in": "r²SCAN", "starting_structure": "a calculated one from the Alexandria database"}, "values": {"plasma_frequency_eV": 2.72, "rms_fermi_velocity_1e5_m_per_s": 2.47, "resistivity_times_mean_free_path_1e-16_ohm_m2": 18.7, "lowest_plasma_frequency_eV": 2.43, "highest_plasma_frequency_eV": 3.0, "resistivity_times_mean_free_path_along_best_axis_1e-16_ohm_m2": 15.2, "resistivity_times_mean_free_path_along_worst_axis_1e-16_ohm_m2": 24.7}, "ground_state": {"method": "r²SCAN", "program": "dft", "energy_above_hull_meV_per_atom": 17, "magnetic_order": "none"}, "notes_on_the_results": {"notes": ["The plasma frequency is 3.00 eV along b, 2.70 at 2° from c and 2.43 at 2° from the normal to the bc plane, with a root mean square of 2.72. On their own k-mesh, these sums have 0.79 states per eV and atom at the Fermi level.", "The resistivity times λ is 15.2 × 10⁻¹⁶ Ω m² along b, 18.5 along c and 24.7 normal to the bc plane, with a harmonic mean of 18.7."]}, "run_times": {"this_property": ["r²SCAN single point with band energies (6 atoms, 480 k-points, bands at 198 k-points): 20 s on 4 vCPUs (AMD EPYC).", "r²SCAN single point with band energies, 14 runs (6 atoms, 480 k-points): from 11 s (bands at 320 k-points) to 25 s (bands at 2,094 k-points) on 16 vCPUs (AMD EPYC), summing to 4.3 min.", "BoltzTraP2, band interpolation and Boltzmann transport, 3 runs (6 atoms, 6 bands): from 4 s (198 irreducible k-points) to 10 s (1,482 irreducible k-points) on 4 vCPUs (Intel Xeon), summing to 18 s.", "BoltzTraP2, band interpolation and Boltzmann transport, 2 runs (6 atoms, 6 bands): 41 s (4,242 irreducible k-points) and 11 min (12,564 irreducible k-points) on 32 vCPUs (AMD EPYC).", "Together these used 7.2 vCPU-hours."]}}